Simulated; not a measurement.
{"formula": "CsPb2IF4", "space_group": "P4/mmm", "property": "effective masses", "method": {"name": "r²SCAN without spin–orbit coupling or phonons, as the bare bands' conductivity masses, averaged over each edge's carriers at 300 K", "program": "The DFT code and BoltzTraP2 26.3.1", "known_error": "Without spin–orbit coupling, masses in compounds of Tl, Pb, Bi, Po or At can be far off, and in our tests on two lead chalcogenides were about four times the measured ones or more."}, "notes": ["A carrier's mass is the harmonic mean over directions.", "The distance to the next band is the least at one k-point, among the states within 0.1 eV of the edge.", "Spin–orbit coupling on its heavy atoms can change the masses markedly.", "Values are capped at 50 mₑ. A heavier mass is only rough, and the interpolation's noise can make it far too light.", "The remaining notes are on the crystal's structure and ground state.", "Without spin–orbit coupling, the gap in r²SCAN of a halide of Tl or Pb is typically about 10% too narrow.", "With spin–orbit coupling a gap in r²SCAN is usually too narrow, so it needn't be nearer the real one than the gap without."], "values": {"electron_mass_mₑ": 0.37, "electron_masses_by_direction_mₑ": {"in the ab plane": 0.3, "along c": 0.69}, "electron_density_of_states_mass_mₑ": 0.38, "effective_density_of_conduction_states_at_300_K_per_cm3": 6e+18, "conduction_bottom_at": "Γ", "distance_to_the_next_conduction_band_eV": 1.81, "hole_mass_mₑ": 0.91, "hole_masses_by_direction_mₑ": {"in the ab plane": 0.61, "along c": "over 50"}, "hole_density_of_states_mass_mₑ": 3.6, "effective_density_of_valence_states_at_300_K_per_cm3": 1.7e+20, "valence_top_at": "X", "distance_to_the_next_valence_band_eV": 0.42}, "structure": {"cell": {"a": 4.19, "c": 10.954}, "sites": [["Cs", "1a", 0, 0, 0], ["Pb", "2h", 0.5, 0.5, 0.2993], ["I", "1b", 0, 0, 0.5], ["F", "4i", 0, 0.5, 0.1959]], "relaxed_in": "r²SCAN", "starting_structure": "a calculated one from the Alexandria database"}, "ground_state": {"method": "r²SCAN", "program": "dft", "energy_above_hull_meV_per_atom": 35, "magnetic_order": "none"}, "notes_on_the_results": {"notes": ["Holes, whose edge lies at X: 0.61 mₑ in the ab plane and 30000 along c, with a harmonic mean of 0.91. Their density-of-states mass, with all bands and valleys, is 3.60 mₑ. At the edge's own wavevector, the next band lies 0.50 eV lower. Among the states within 0.1 eV of the edge, that vertical distance falls to about 0.42 eV."]}, "run_times": {"this_property": ["r²SCAN single point with band energies, 2 runs (8 atoms, 64 k-points): 10 s (bands at 1 k-point) and 16 s (bands at 40 k-points) on 4 vCPUs (Intel Xeon).", "r²SCAN single point with band energies, 5 runs (8 atoms, 64 k-points): from 4 s (bands at 249 k-points) to 9 s (bands at 248 k-points) on 16 vCPUs, summing to 31 s.", "BoltzTraP2, band interpolation and Boltzmann transport (8 atoms, 3 bands, 655 irreducible k-points): 14 s on 4 vCPUs (AMD EPYC).", "Together these used 11 vCPU-minutes."]}}